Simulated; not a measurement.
{"formula": "Y2Rh5Ga2Bi", "space_group": "P4/mbm", "property": "optical response and colour of a metal", "method": {"name": "r²SCAN", "program": "dft", "known_error": "In our tests on 21 metals, its reflectance near 633 nm missed the measured one by 4 percentage points in the median, but by 19 to 28 in copper, TiN and AuAl₂, and in an earlier test by 38 in VN."}, "notes": ["The spectrum is that of independent particles, without local fields or spin–orbit coupling. The free electrons' damping isn't calculated, but taken as 0.1 eV. The transitions between bands are smeared by 0.1 eV, and their lifetimes, which would smooth peaks and dips, are left out.", "A reflectance is a flat surface's at normal incidence, and the colour is that of its mirror reflection in daylight. They and ε are means over polarisations. The film is free-standing and has that mean ε, and the sunlight is AM1.5G. The sphere is far smaller than the wavelength, and a value for a range is a mean over photon energy.", "The lowest plasmon is taken as the first energy at which ε₁ rises through zero with an ε₂ under 2, or under 5 if that zero is sharp. The strongest peak of energy loss can lie far higher. Over 8 eV ε₁ often grazes zero, so the plasmon can be many eV wide, and another zero could have counted. Its energy hasn't been tested against measurement."], "caution": "Some of these results are doubtful; see the notes after them.", "structure": {"cell": {"a": 9.79, "c": 3.647}, "sites": [["Y", "4g", 0.1759, 0.6759, 0], ["Rh", "2c", 0, 0.5, 0.5], ["Rh", "8j", 0.0703, 0.2137, 0.5], ["Ga", "4g", 0.3797, 0.8797, 0], ["Bi", "2a", 0, 0, 0]], "relaxed_in": "r²SCAN", "starting_structure": "a calculated one from the Alexandria database"}, "values": {"unscreened_plasma_energy_of_free_electrons_eV": 3.21, "least_unscreened_plasma_energy_over_polarisations_eV": 1.42, "polarisation_of_plasmon_and_onset": "along c", "lowest_plasmon_eV": 13.72, "interband_onset_eV": null, "reflectance_percent": {"450 nm": 45, "550 nm": 52, "633 nm": 54, "650 nm": 55}, "permittivity_at_633_nm": {"ε1": -0.41, "ε2": 19}, "interband_ε2": {"0.5 eV": 48, "0.75 eV": 39, "1 eV": 44, "1.25 eV": 33, "1.5 eV": 26, "2 eV": 18, "3 eV": 12, "5 eV": 10}, "plasmonic_quality_−ε1/ε2_at_633_nm": 0.02, "colour_CIELAB": {"L*": 77, "a*": -2, "b*": 7, "C*": 7}, "sunlight_absorbed_by_an_opaque_piece_percent": 44, "daylight_through_a_10_nm_film_percent": 26, "width_of_hyperbolic_range_eV": 0.0, "absorption_of_a_small_sphere_in_water_um2_per_um3": {"400 to 700 nm": 16, "700 to 1350 nm": 4.4}, "mean_interband_ε2_from_800_to_2500_nm": 38}, "ground_state": {"method": "r²SCAN", "program": "dft", "energy_above_hull_meV_per_atom": 0, "magnetic_order": "none"}, "notes_on_the_results": {"notes": ["The free electrons' plasma energy is 3.21 eV (1.4 across c and 5.2 along c). The plasmon is given for light polarised along c, where the crystal conducts best. That polarisation's ε₁ first rises through zero at 2.91 eV, but with an ε₂ of 10 that is too damped to count as a plasmon. The lowest zero that is sharp, or has little loss, is the plasmon at 13.72 eV.", "Up to 8 eV, the mean ε₂ of the transitions between bands has a local peak of 47 at 0.9 eV. For light polarised along c, the ε₂ of the transitions between bands is already over 1 at 0.3 eV, the lowest energy that is looked at, so no onset is given. A clear window, in which it stays under 1 just above the plasmon, is looked for only where the plasmon lies under 5 eV.", "At 633 nm, by axis, ε is 2.3 + 20i across c and −5.9 + 16i along c. Depending on the polarisation, it reflects 52% across c and 59% along c, a contrast of 7 points.", "The absorption of a small sphere of it in water has no strong, clear peak between 0.5 and 5 eV, but rises to 52 μm² per μm³ by 5 eV. The sphere's plasmon needs ε₁ near −3.5 and a small ε₂.", "From 0.3 eV, the lowest energy that is looked at, to 2.44 eV, ε₁ is negative for one polarisation and positive for another, and that is the widest of several such stretches. But to count as hyperbolic it has to be larger in size than ε₂ in both, and no such range is 0.05 eV wide. Within that stretch it comes nearest at 0.31 eV, where ε is 47 + 50i across c and −186 + 129i along c.", "Its free electrons move almost only along one direction. Such a metal often opens a gap by a Peierls distortion, which needs a larger cell or less symmetry than the relaxation allows."]}, "run_times": {"this_property": ["r²SCAN single point with independent-particle optics (20 atoms, 192 k-points, 96-point k-mesh for the optics, 326 bands, k·p interpolation between the k-points): 7.9 min on 4 vCPUs (Intel Xeon)."]}}